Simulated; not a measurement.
{"series": "Ions by the loss of Cl from TeOₙCl2, in the gas", "what_changes": "the number of O ligands, n", "about": "These values are gathered from the members' own records, and the series may have further members that aren't given here. A pair of members is compared in the methods that have both. The methods disagree on it if two put it in opposite orders, each by more than any stated margin, and it's otherwise too close to tell if one is within that margin. Signs are counted likewise. A percentage is null where the mean size is within the margin. Agreement between methods doesn't show that they're right.", "quantities": [{"quantity": "the threshold at 0 K of dissociative attachment, with the electron on what is lost, in eV", "methods_and_checks": ["A threshold is the least energy that an electron has to bring for the parts at rest, with no barrier or resonance calculated, and a negative one means that the step gives out energy. Single points in PySCF, in a triple-zeta basis with diffuse functions (quadruple zeta for CCSD(T)), on ωB97X-D3(BJ) structures, with a shared spin–orbit shift and, unless the value is vertical, zero-point energy. A member may never have been made. Each ion has the lowest form that any start reached. Other isomers weren't searched for, and may lie lower. Thresholds of attachment aren't checked against measurements."], "members": [{"member": "e⁻ + TeCl2 → TeCl + Cl⁻", "ωB97M-V": -1.08, "PBE0-D3(BJ)": -0.96, "r²SCAN-D4": -1.01, "B2GP-PLYP-D3(BJ)": -1.04, "CCSD(T)": -1.02}, {"member": "e⁻ + TeOCl2 → TeOCl + Cl⁻", "ωB97M-V": -1.0, "PBE0-D3(BJ)": -0.9, "r²SCAN-D4": -0.91, "B2GP-PLYP-D3(BJ)": -0.89, "CCSD(T)": -0.88}, {"member": "e⁻ + TeO2Cl2 → TeO2Cl + Cl⁻", "ωB97M-V": -1.39, "PBE0-D3(BJ)": -1.31, "r²SCAN-D4": -1.35, "B2GP-PLYP-D3(BJ)": -1.2, "CCSD(T)": -1.11}], "agreement": {"margin": 0.05, "all methods": {"on_each_member's_sign": {"agree": 3, "disagree": 0}, "on_each_pair's_order": {"agree": 3, "disagree": 0}}, "PBE0-D3(BJ) against ωB97M-V": {"on_each_member's_sign": {"agree": 3, "disagree": 0}, "on_each_pair's_order": {"agree": 3, "disagree": 0}, "mean_difference": 0.1, "mean_absolute_difference_as_percent_of_the_mean_size": 8.6, "mean_absolute_difference_in_changes_between_members_as_percent_of_their_mean_size": 10.3}, "r²SCAN-D4 against ωB97M-V": {"on_each_member's_sign": {"agree": 3, "disagree": 0}, "on_each_pair's_order": {"agree": 3, "disagree": 0}, "mean_difference": 0.0667, "mean_absolute_difference_as_percent_of_the_mean_size": 5.8, "mean_absolute_difference_in_changes_between_members_as_percent_of_their_mean_size": 12.8}, "B2GP-PLYP-D3(BJ) against ωB97M-V": {"on_each_member's_sign": {"agree": 3, "disagree": 0}, "on_each_pair's_order": {"agree": 3, "disagree": 0}, "mean_difference": 0.113, "mean_absolute_difference_as_percent_of_the_mean_size": 9.8, "mean_absolute_difference_in_changes_between_members_as_percent_of_their_mean_size": 38.5}, "CCSD(T) against ωB97M-V": {"on_each_member's_sign": {"agree": 3, "disagree": 0}, "on_each_pair's_order": {"agree": 3, "disagree": 0}, "mean_difference": 0.153, "mean_absolute_difference_as_percent_of_the_mean_size": 13.3, "mean_absolute_difference_in_changes_between_members_as_percent_of_their_mean_size": 56.4}}}, {"quantity": "the threshold at 0 K of dissociative ionisation, in eV", "methods_and_checks": ["A threshold is the least energy that an electron has to bring for the parts at rest, with no barrier or resonance calculated, and a negative one means that the step gives out energy. Single points in PySCF, in a triple-zeta basis with diffuse functions (quadruple zeta for CCSD(T)), on ωB97X-D3(BJ) structures, with a shared spin–orbit shift and, unless the value is vertical, zero-point energy. A member may never have been made. Each ion has the lowest form that any start reached. Other isomers weren't searched for, and may lie lower. The check that follows covers only the members that are marked as within it. On 16 measured thresholds of dissociative ionisation (of halomethanes, three hydrides and three carbonyls), ωB97M-V is off by a mean of 0.25 eV (2.1%), which passes the limit of 3% that was set beforehand, as do its trends."], "members": [{"member": "e⁻ + TeCl2 → TeCl⁺ + Cl + 2 e⁻", "ωB97M-V": 11.4, "PBE0-D3(BJ)": 11.39, "r²SCAN-D4": 11.34, "B2GP-PLYP-D3(BJ)": 11.28, "CCSD(T)": 11.35}, {"member": "e⁻ + TeOCl2 → TeOCl⁺ + Cl + 2 e⁻", "ωB97M-V": 11.8, "PBE0-D3(BJ)": 11.86, "r²SCAN-D4": 11.84, "B2GP-PLYP-D3(BJ)": 11.59, "CCSD(T)": 11.65}, {"member": "e⁻ + TeO2Cl2 → TeO2Cl⁺ (rearranged) + Cl + 2 e⁻", "note": "TeO2Cl⁺ has 1 new O–Cl contact at a bonding distance (1.69 Å). So this value isn't comparable with an intact ion's.", "ωB97M-V": 11.62, "PBE0-D3(BJ)": 11.78, "r²SCAN-D4": 11.81, "B2GP-PLYP-D3(BJ)": 11.53, "CCSD(T)": 11.74}], "agreement": {"margin": 0.05, "all methods": {"on_each_member's_sign": {"agree": 3, "disagree": 0}, "on_each_pair's_order": {"agree": 2, "disagree": 1}}, "PBE0-D3(BJ) against ωB97M-V": {"on_each_member's_sign": {"agree": 3, "disagree": 0}, "on_each_pair's_order": {"agree": 3, "disagree": 0}, "mean_difference": 0.07, "mean_absolute_difference_as_percent_of_the_mean_size": 0.7, "mean_absolute_difference_in_changes_between_members_as_percent_of_their_mean_size": 42.5}, "r²SCAN-D4 against ωB97M-V": {"on_each_member's_sign": {"agree": 3, "disagree": 0}, "on_each_pair's_order": {"agree": 2, "disagree": 0, "too_close_to_tell": 1}, "mean_difference": 0.0567, "mean_absolute_difference_as_percent_of_the_mean_size": 0.8, "mean_absolute_difference_in_changes_between_members_as_percent_of_their_mean_size": 62.5}, "B2GP-PLYP-D3(BJ) against ωB97M-V": {"on_each_member's_sign": {"agree": 3, "disagree": 0}, "on_each_pair's_order": {"agree": 3, "disagree": 0}, "mean_difference": -0.14, "mean_absolute_difference_as_percent_of_the_mean_size": 1.2, "mean_absolute_difference_in_changes_between_members_as_percent_of_their_mean_size": 30.0}, "CCSD(T) against ωB97M-V": {"on_each_member's_sign": {"agree": 3, "disagree": 0}, "on_each_pair's_order": {"agree": 2, "disagree": 1}, "mean_difference": -0.0267, "mean_absolute_difference_as_percent_of_the_mean_size": 0.9, "mean_absolute_difference_in_changes_between_members_as_percent_of_their_mean_size": 67.5}}}, {"quantity": "the threshold at 0 K of dissociative attachment, with the electron on what remains, in eV", "methods_and_checks": ["A threshold is the least energy that an electron has to bring for the parts at rest, with no barrier or resonance calculated, and a negative one means that the step gives out energy. Single points in PySCF, in a triple-zeta basis with diffuse functions (quadruple zeta for CCSD(T)), on ωB97X-D3(BJ) structures, with a shared spin–orbit shift and, unless the value is vertical, zero-point energy. A member may never have been made. Each ion has the lowest form that any start reached. Other isomers weren't searched for, and may lie lower. Thresholds of attachment aren't checked against measurements."], "members": [{"member": "e⁻ + TeCl2 → TeCl⁻ + Cl", "ωB97M-V": 0.21, "PBE0-D3(BJ)": 0.3, "r²SCAN-D4": 0.32, "B2GP-PLYP-D3(BJ)": 0.2, "CCSD(T)": 0.18}, {"member": "e⁻ + TeOCl2 → TeOCl⁻ + Cl", "note": "The methods disagree on the spin of TeOCl⁻: the triplet is lower in r²SCAN-D4, by up to 0.05 eV. The relaxed TeOCl⁻ is taken as the singlet in every method.", "ωB97M-V": 0.35, "PBE0-D3(BJ)": 0.5, "r²SCAN-D4": 0.61, "B2GP-PLYP-D3(BJ)": 0.38, "CCSD(T)": 0.4}, {"member": "e⁻ + TeO2Cl2 → TeO2Cl⁻ + Cl", "ωB97M-V": -2.26, "PBE0-D3(BJ)": -2.12, "r²SCAN-D4": -2.09, "B2GP-PLYP-D3(BJ)": -2.31, "CCSD(T)": -2.18}], "agreement": {"margin": 0.05, "all methods": {"on_each_member's_sign": {"agree": 3, "disagree": 0}, "on_each_pair's_order": {"agree": 3, "disagree": 0}}, "PBE0-D3(BJ) against ωB97M-V": {"on_each_member's_sign": {"agree": 3, "disagree": 0}, "on_each_pair's_order": {"agree": 3, "disagree": 0}, "mean_difference": 0.127, "mean_absolute_difference_as_percent_of_the_mean_size": 13.5, "mean_absolute_difference_in_changes_between_members_as_percent_of_their_mean_size": 2.3}, "r²SCAN-D4 against ωB97M-V": {"on_each_member's_sign": {"agree": 3, "disagree": 0}, "on_each_pair's_order": {"agree": 3, "disagree": 0}, "mean_difference": 0.18, "mean_absolute_difference_as_percent_of_the_mean_size": 19.1, "mean_absolute_difference_in_changes_between_members_as_percent_of_their_mean_size": 5.7}, "B2GP-PLYP-D3(BJ) against ωB97M-V": {"on_each_member's_sign": {"agree": 3, "disagree": 0}, "on_each_pair's_order": {"agree": 3, "disagree": 0}, "mean_difference": -0.01, "mean_absolute_difference_as_percent_of_the_mean_size": 3.2, "mean_absolute_difference_in_changes_between_members_as_percent_of_their_mean_size": 3.1}, "CCSD(T) against ωB97M-V": {"on_each_member's_sign": {"agree": 3, "disagree": 0}, "on_each_pair's_order": {"agree": 3, "disagree": 0}, "mean_difference": 0.0333, "mean_absolute_difference_as_percent_of_the_mean_size": 5.7, "mean_absolute_difference_in_changes_between_members_as_percent_of_their_mean_size": 4.2}}}]}